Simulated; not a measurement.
{"formula": "Sc2(SeO3)3", "space_group": "P6_3/m", "property": "Seebeck coefficient against doping and temperature", "of": {"carriers": "electrons"}, "method": {"name": "Boltzmann equation at a constant relaxation time, on HSE06's bands with spin–orbit coupling, as our own script fitted them to its levels and r²SCAN's", "program": "The DFT code and BoltzTraP2 26.3.1", "known_error": "In our only tests with gaps over 1 eV in r²SCAN, on three oxides and TiCoSb, whose gaps reach 2.2 eV, it fell short of all 14 measured coefficients, typically by a third."}, "notes": ["BoltzTraP2 interpolated the bands from 39 k-points that symmetry leaves distinct, and misses further points near the edges by about 3 meV.", "Each mass is that of one parabolic band with as many electrons and the same conductivity or Seebeck coefficient.", "The values without an axis are for grains of all orientations side by side.", "While one sign of carrier conducts, the coefficient depends on how the relaxation time changes with energy, and not on its length. The second set of values has scattering in proportion to the density of states, which in doped crystals missed measurements by more, nearly always falling short, and sometimes had the wrong sign.", "The highest power factor is sought among the dopings of 10¹⁷ to 10²¹ per cm³ that give the coefficient the carriers' own sign, and leave the Fermi level within 0.5 eV of the gap.", "Doping only moves the Fermi level in the static crystal's bands, which is crude at 10²¹ per cm³. Phonon drag and polarons are left out, and whether the crystal can be so doped or so heated isn't calculated.", "The remaining notes are on the crystal's structure and ground state.", "The gap in r²SCAN is typically 20 to 30% too narrow, by our tests."], "values": {"net_doping_per_cm3": [1e+18, 1e+19, 1e+20, 1e+21], "seebeck_coefficient_microvolt_per_K": {"300 K": [-528, -331, -152, -34], "600 K": [-620, -422, -230, -70], "900 K": [-673, -475, -280, -104]}, "seebeck_coefficient_with_scattering_by_density_of_states_microvolt_per_K": {"300 K": [-469, -274, -104, 6], "600 K": [-558, -361, -170, -10], "900 K": [-611, -413, -217, -38]}, "seebeck_coefficient_by_axis_microvolt_per_K": {"a": {"300 K": [-521, -325, -145, -3], "600 K": [-603, -405, -211, -37], "900 K": [-652, -454, -258, -83]}, "c": {"300 K": [-532, -335, -156, -46], "600 K": [-629, -432, -240, -82], "900 K": [-683, -485, -290, -112]}}, "conductivity_over_relaxation_time_1e18_per_ohm_m_s": {"300 K": [0.024, 0.23, 2.2, 15], "600 K": [0.02, 0.2, 1.9, 13], "900 K": [0.016, 0.15, 1.5, 10]}, "conductivity_over_relaxation_time_by_axis_1e18_per_ohm_m_s": {"a": {"300 K": [0.014, 0.14, 1.3, 6.6], "600 K": [0.011, 0.11, 1.0, 5.4], "900 K": [0.0077, 0.076, 0.72, 4.3]}, "c": {"300 K": [0.043, 0.43, 4.2, 33], "600 K": [0.038, 0.38, 3.7, 29], "900 K": [0.031, 0.31, 3.0, 23]}}, "fermi_level_above_the_conduction_band_bottom_eV": {"300 K": [-0.09, -0.03, 0.05, 0.22], "600 K": [-0.25, -0.13, 0.0, 0.2], "900 K": [-0.43, -0.25, -0.07, 0.16]}, "conductivity_mass_in_electron_masses": {"300 K": [1.2, 1.2, 1.3, 1.8], "600 K": [1.4, 1.4, 1.5, 2.1], "900 K": [1.8, 1.8, 1.9, 2.7]}, "seebeck_mass_in_electron_masses": {"300 K": [1.3, 1.3, 1.3, 1.1], "600 K": [1.3, 1.3, 1.3, 1.2], "900 K": [1.3, 1.3, 1.3, 1.3]}, "highest_power_factor_over_relaxation_time_1e10_W_per_m_K2_s": {"300 K": 5.2, "600 K": 12, "900 K": 15}, "doping_at_that_power_factor_per_cm3": {"300 K": 1e+20, "600 K": 2e+20, "900 K": 4e+20}, "seebeck_coefficient_at_that_power_factor_microvolt_per_K": {"300 K": -137, "600 K": -162, "900 K": -178}, "gap_of_these_bands_eV": 5.71}, "structure": {"cell": {"a": 8.187, "c": 7.671}, "sites": [["Sc", "4f", "1/3", "2/3", 0.0449], ["Se", "6h", 0.3018, 0.0319, 0.25], ["O", "6h", 0.1275, 0.509, 0.25], ["O", "12i", 0.1678, 0.7489, 0.5783]], "relaxed_in": "r²SCAN", "starting_structure": "a measured one from the Crystallography Open Database"}, "ground_state": {"method": "r²SCAN", "program": "dft", "energy_above_hull_meV_per_atom": 0, "magnetic_order": "none"}, "notes_on_the_results": {"notes": ["The bands are r²SCAN's, corrected by a fit to HSE06's own levels at 43 k-points. Near the edges the fit misses a point that is left out of it by about 9 meV, on average.", "The bands have a gap of 5.71 eV, against a gap of 4.49 eV in r²SCAN with spin–orbit coupling.", "Within 0.3 eV of their bottom, the conduction bands have minima at Γ (one valley)."]}, "run_times": {"this_property": ["r²SCAN+SOC single point with band energies, 4 runs (28 atoms, 3×3×3 k-mesh): from 13 s (bands at 4 k-points) to 41 s (bands at 35 k-points) on 16 vCPUs (AMD EPYC), summing to 2.0 min.", "Gaussian-process model of a hybrid's correction to the bands, 4 runs: 1 to 2 s each on 4 vCPUs (AMD EPYC), summing to 7 s.", "HSE06+SOC single point with band energies, 7 runs (28 atoms, 12 k-points, light settings): from 1.9 min (bands at 4 k-points) to 2.8 min (bands at 6 k-points) on 32 vCPUs, summing to 16 min.", "BoltzTraP2, band interpolation and Boltzmann transport (28 atoms, 28 bands, 39 irreducible k-points): 6 s on 4 vCPUs (AMD EPYC).", "BoltzTraP2, band interpolation and search for valleys (28 atoms, 28 bands, 39 irreducible k-points): 2 s on 4 vCPUs (AMD EPYC).", "Together these used 9.3 vCPU-hours."]}}